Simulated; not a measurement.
{"material": "amorphous Zr₀.₆Nb₀.₄O₂.₂ on 4H-SiC", "family": "amorphous insulators on GaN and silicon carbide", "design": {"channel": "4H-SiC", "host": "Zr", "guest": "Nb", "share": 0.4, "nitrogen": 0}, "what": "one cell of amorphous Zr₀.₆Nb₀.₄O₂.₂", "formula": "Nb12Zr18O66", "method": "Quenched from the melt with the learned potential PET-MAD, which also gave the vibrations, and relaxed with its cell in r²SCAN (our DFT code). The gap with vibrations is from one snapshot, so its difference from the gap at rest is noisy. A gap is at Γ. It passes over one filled level for every 20 anions, and up to as many empty ones that are spread over fewer than ten atoms. The optical permittivity is from r²SCAN in VASP.", "check_against_measurements": {"summary": "Barriers for holes were compared with 18 photoemission values from three groups, mostly of simple oxides on GaN. A change of insulator within one group's values was 0.63 eV off, against 1.03 eV for predicting no change, but among the metal oxides alone it was hardly better than predicting no change. Barriers for electrons failed the same check (1.6 eV off, no better than no change), and oxynitrides, the interface's own dipole and the other properties are unchecked.", "properties": {"barrier for holes": {"bar": "missed, with an error in a change of 0.63 eV, where 0.5 was allowed and predicting no change gives 1.03", "least_change_taken_as_resolved": "0.65 eV"}}, "failed": {"barrier for electrons": "an error in a change of 1.63 eV, against a bar of 0.50 and 1.60 for predicting no change"}}, "known_limit": "Against 12 measured cases on GaN and SiC, ten of this method's conduction edges were within about 0.8 eV, as often high as low. MgO's was about 3 eV too low, and that of an oxide of Al and Ti 1.5 eV too high. So a change in the barrier for electrons between insulators was no better than predicting none.", "caveats": ["By our own rule, a cell is partly crystallised if its cations' strongest Bragg peak is over half a perfect crystal's. Glassy ones have 0.15 to 0.4 of it, and some lie between.", "The hybrid's gaps of these glasses can miss those of real films by about 2 eV either way. Silica's is 9.9 eV against a measured 8.9 (Afanas'ev and Stesmans, 2000), and MgO's barriers on GaN are 2.3 eV for holes and 0.1 for electrons, against a measured 1.2 and 2.8 (Supardan and colleagues, 2019)."], "quench_ps": 13.8, "partly_crystallised": false, "density_g_cm3": 4.964, "optical_permittivity_zz": 4.704, "gap_ev": {"r2scan": 3.706, "hse06": 4.772, "dielectric_dependent_pbe0": 5.194, "dielectric_dependent_pbe0_with_vibrations": 4.858}, "cations": {"Nb": {"anions_around": 6.0, "median_bond_angstrom": 1.992}, "Zr": {"anions_around": 6.611, "median_bond_angstrom": 2.131}}, "largest_force_left_ev_angstrom": 0.059, "structure_from_learned_potential": {"lattice_angstrom": [[10.824, 0.0, 0.0], [0.0, 10.824, 0.0], [0.0, 0.0, 10.824]], "sites_fractional": [["O", 0.4003, 0.9794, 0.9025], ["Zr", 0.6888, 0.8882, 0.6269], ["O", 0.2452, 0.6159, 0.1294], ["O", 0.7405, 0.472, 0.9583], ["Zr", 0.9354, 0.8743, 0.1813], ["Zr", 0.1846, 0.4144, 0.152], ["O", 0.3822, 0.9291, 0.5845], ["O", 0.3183, 0.7088, 0.633], ["O", 0.7953, 0.4758, 0.2297], ["O", 0.232, 0.1671, 0.3411], ["Nb", 0.1715, 0.1145, 0.1815], ["O", 0.0295, 0.3126, 0.8907], ["Zr", 0.7416, 0.6296, 0.8647], ["O", 0.024, 0.516, 0.0997], ["O", 0.504, 0.5377, 0.1624], ["Nb", 0.8501, 0.3031, 0.6099], ["Nb", 0.9376, 0.5565, 0.2643], ["O", 0.7551, 0.1263, 0.2774], ["Zr", 0.9696, 0.7822, 0.4927], ["O", 0.0827, 0.4756, 0.3236], ["O", 0.3908, 0.7899, 0.0847], ["Nb", 0.1625, 0.6657, 0.7035], ["O", 0.4954, 0.4347, 0.9263], ["O", 0.7519, 0.4216, 0.5139], ["O", 0.7344, 0.1741, 0.5201], ["O", 0.5575, 0.2825, 0.3467], ["O", 0.4157, 0.4831, 0.4984], ["O", 0.2851, 0.9737, 0.154], ["O", 0.535, 0.0612, 0.2533], ["O", 0.591, 0.9552, 0.0479], ["Nb", 0.685, 0.1028, 0.1222], ["O", 0.9469, 0.0438, 0.8383], ["O", 0.096, 0.8142, 0.0824], ["O", 0.1967, 0.743, 0.8742], ["O", 0.7878, 0.2104, 0.0113], ["O", 0.4714, 0.1588, 0.5674], ["O", 0.1658, 0.3392, 0.534], ["O", 0.8572, 0.6983, 0.1699], ["O", 0.2752, 0.4558, 0.9784], ["Zr", 0.8663, 0.0602, 0.4227], ["Nb", 0.3746, 0.2979, 0.9387], ["Nb", 0.7156, 0.5907, 0.5296], ["O", 0.8649, 0.8818, 0.3561], ["O", 0.0954, 0.6367, 0.5362], ["O", 0.6837, 0.5611, 0.6993], ["Zr", 0.673, 0.6262, 0.1818], ["O", 0.2345, 0.502, 0.672], ["Zr", 0.1097, 0.3685, 0.7345], ["Zr", 0.3788, 0.0779, 0.7248], ["O", 0.0712, 0.5542, 0.8138], ["O", 0.069, 0.2577, 0.1418], ["O", 0.6209, 0.6881, 0.0067], ["O", 0.6221, 0.5824, 0.3725], ["O", 0.6071, 0.7945, 0.2429], ["O", 0.2202, 0.1094, 0.6087], ["Zr", 0.6579, 0.3164, 0.9112], ["Nb", 0.4856, 0.9035, 0.201], ["O", 0.5541, 0.9706, 0.7417], ["O", 0.3004, 0.245, 0.0907], ["O", 0.8994, 0.7041, 0.9151], ["Nb", 0.5414, 0.8613, 0.8929], ["O", 0.493, 0.2104, 0.8348], ["O", 0.7596, 0.2824, 0.7527], ["O", 0.062, 0.7543, 0.3139], ["O", 0.9565, 0.2267, 0.4355], ["O", 0.6262, 0.967, 0.4677], ["Nb", 0.4089, 0.7859, 0.5089], ["O", 0.3044, 0.4222, 0.2943], ["O", 0.9518, 0.4329, 0.6482], ["O", 0.4464, 0.7234, 0.8604], ["O", 0.0557, 0.8166, 0.6654], ["O", 0.2069, 0.9854, 0.7926], ["O", 0.5727, 0.7394, 0.5534], ["Zr", 0.4106, 0.5995, 0.0094], ["O", 0.8734, 0.6192, 0.4198], ["Zr", 0.0493, 0.0098, 0.6931], ["O", 0.2667, 0.2527, 0.8103], ["Zr", 0.2329, 0.7667, 0.2377], ["O", 0.6907, 0.811, 0.809], ["O", 0.8089, 0.7361, 0.5926], ["O", 0.8313, 0.9907, 0.0871], ["O", 0.3802, 0.8693, 0.3398], ["Zr", 0.4852, 0.4455, 0.3388], ["Zr", 0.2336, 0.9138, 0.9619], ["Zr", 0.9672, 0.1673, 0.9691], ["Nb", 0.5796, 0.1381, 0.4426], ["O", 0.8546, 0.9673, 0.5964], ["Nb", 0.1284, 0.1791, 0.4805], ["O", 0.0061, 0.2033, 0.6582], ["O", 0.0359, 0.0282, 0.2466], ["O", 0.1215, 0.0592, 0.0115], ["O", 0.5717, 0.2259, 0.0611], ["Zr", 0.233, 0.5058, 0.469], ["O", 0.0476, 0.0046, 0.4872], ["Zr", 0.0573, 0.6496, 0.9759], ["O", 0.2997, 0.6725, 0.3874]]}, "structure_after_r2scan": {"lattice_angstrom": [[10.968, 0.013, 0.112], [0.013, 10.71, -0.143], [0.112, -0.143, 10.86]], "sites_fractional": [["O", 0.3921, 0.9894, 0.9041], ["Zr", 0.678, 0.8864, 0.6301], ["O", 0.2745, 0.6238, 0.1417], ["O", 0.7365, 0.497, 0.9778], ["Zr", 0.9373, 0.8785, 0.1882], ["Zr", 0.1944, 0.4119, 0.1464], ["O", 0.3726, 0.9176, 0.5591], ["O", 0.3026, 0.7159, 0.6517], ["O", 0.8158, 0.4779, 0.2142], ["O", 0.2306, 0.1622, 0.35], ["Nb", 0.1861, 0.1097, 0.1873], ["O", 0.0469, 0.2984, 0.896], ["Zr", 0.7313, 0.6368, 0.8467], ["O", 0.0465, 0.5198, 0.0948], ["O", 0.5159, 0.5387, 0.1547], ["Nb", 0.8463, 0.3068, 0.6162], ["Nb", 0.9513, 0.5648, 0.256], ["O", 0.7442, 0.1335, 0.2926], ["Zr", 0.972, 0.7781, 0.4903], ["O", 0.0849, 0.4752, 0.3175], ["O", 0.4153, 0.8068, 0.0645], ["Nb", 0.1517, 0.6587, 0.7053], ["O", 0.5015, 0.4394, 0.9208], ["O", 0.7676, 0.4298, 0.5134], ["O", 0.715, 0.1932, 0.5326], ["O", 0.5454, 0.2993, 0.373], ["O", 0.4066, 0.5472, 0.4751], ["O", 0.2832, 0.9572, 0.1719], ["O", 0.5305, 0.0513, 0.2711], ["O", 0.5982, 0.9722, 0.0474], ["Nb", 0.6919, 0.1141, 0.132], ["O", 0.9549, 0.0378, 0.8554], ["O", 0.0981, 0.8126, 0.0858], ["O", 0.1756, 0.7433, 0.875], ["O", 0.7947, 0.2132, 0.011], ["O", 0.4582, 0.1488, 0.569], ["O", 0.1526, 0.3314, 0.5235], ["O", 0.8774, 0.6959, 0.1347], ["O", 0.2868, 0.4552, 0.9806], ["Zr", 0.8396, 0.0527, 0.4443], ["Nb", 0.379, 0.2953, 0.9294], ["Nb", 0.7167, 0.5958, 0.5146], ["O", 0.8619, 0.8814, 0.3577], ["O", 0.0766, 0.6211, 0.5421], ["O", 0.6732, 0.57, 0.686], ["Zr", 0.6907, 0.611, 0.1514], ["O", 0.2281, 0.4955, 0.6573], ["Zr", 0.108, 0.3597, 0.7343], ["Zr", 0.3609, 0.0533, 0.7102], ["O", 0.0873, 0.5395, 0.8275], ["O", 0.081, 0.2554, 0.1507], ["O", 0.6133, 0.6938, 0.9933], ["O", 0.6354, 0.5774, 0.3564], ["O", 0.6445, 0.7931, 0.2195], ["O", 0.2013, 0.0973, 0.6059], ["Zr", 0.6646, 0.3258, 0.9291], ["Nb", 0.5104, 0.8898, 0.2], ["O", 0.5303, 0.956, 0.7347], ["O", 0.3086, 0.2401, 0.0836], ["O", 0.8962, 0.6965, 0.8729], ["Nb", 0.5285, 0.8642, 0.8981], ["O", 0.5178, 0.2109, 0.8705], ["O", 0.7572, 0.3013, 0.7633], ["O", 0.0498, 0.7427, 0.3044], ["O", 0.9402, 0.2162, 0.448], ["O", 0.6508, 0.9781, 0.4706], ["Nb", 0.3967, 0.7575, 0.5061], ["O", 0.3062, 0.4204, 0.2944], ["O", 0.9519, 0.4322, 0.6635], ["O", 0.4381, 0.7249, 0.853], ["O", 0.046, 0.811, 0.6643], ["O", 0.2026, 0.9704, 0.7871], ["O", 0.5687, 0.7386, 0.5418], ["Zr", 0.42, 0.6017, 0.0046], ["O", 0.8718, 0.6242, 0.4068], ["Zr", 0.0382, 0.0036, 0.699], ["O", 0.2862, 0.2452, 0.7943], ["Zr", 0.2311, 0.7727, 0.2399], ["O", 0.6841, 0.8218, 0.8138], ["O", 0.8055, 0.7425, 0.5846], ["O", 0.8485, 0.0078, 0.1002], ["O", 0.4132, 0.8114, 0.3229], ["Zr", 0.4843, 0.4619, 0.328], ["Zr", 0.2335, 0.9074, 0.9595], ["Zr", 0.9755, 0.1632, 0.9869], ["Nb", 0.5715, 0.1444, 0.4449], ["O", 0.836, 0.9841, 0.6232], ["Nb", 0.1112, 0.1668, 0.4801], ["O", 0.9992, 0.2, 0.6631], ["O", 0.0522, 0.0228, 0.2499], ["O", 0.135, 0.0564, 0.016], ["O", 0.5956, 0.2523, 0.0998], ["Zr", 0.2171, 0.5044, 0.4627], ["O", 0.0257, 0.9896, 0.4928], ["Zr", 0.0339, 0.6573, 0.9731], ["O", 0.2481, 0.6989, 0.4105]]}, "run_times": ["r²SCAN and HSE06 on the channel's crystal in our DFT code (8 atoms): 8 s on 16 vCPUs (Intel Xeon).", "melt, quench and vibrations of the glass with PET-MAD, 6 runs (96 atoms): 1,374 to 2,342 s each on 4 vCPUs (AMD EPYC).", "r²SCAN relaxation of the glass in our DFT code, 6 runs (96 atoms): 196 to 757 s each on 16 vCPUs (Intel Xeon).", "levels of the glass in our DFT code, once with HSE06 and twice with dielectric-dependent PBE0, 6 runs (96 atoms): 239 to 352 s each on 16 vCPUs (AMD EPYC, Intel Xeon).", "melt and quench of the insulator on the channel with PET-MAD, 10 runs (276 atoms): 1,049 to 2,522 s each on 16 vCPUs (AMD EPYC, Intel Xeon).", "r²SCAN relaxation of the stack in our DFT code, 10 runs (372 atoms): 208 to 604 s each on 16 vCPUs (Intel Xeon)."]}